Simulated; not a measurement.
{"formula": "GeSiS4", "space_group": "I-4", "property": "point defect", "of": {"defect": "Al on Si's site"}, "method": {"name": "HSE06 supercell at one k-point, with the atoms held where r²SCAN left them after a search in PBEsol, and corrected for its size", "program": "VASP 6.6.1, with our DFT code for the band gap and the permittivities, and pydefect 0.10.1 for the correction", "known_error": "Only two deep acceptors' levels were checked, which were 0.06 and 0.13 eV deeper than measured; it binds localised holes less deeply than our study in r²SCAN, by up to 2 eV in the widest gaps."}, "notes": ["Charges from +3 to −1 were calculated, in a supercell of 48 atoms whose images lie 11.2 Å apart. There, at one mean-value k-point, away from Γ, VASP relaxed 18 defect structures with PBEsol, and then, with r²SCAN, the best at each charge that the defect held. A relaxation stops, often at its first step in the second functional, once it is predicted to gain under 4 meV more in the first or 8 meV in the second, and that gain is counted. One that runs out of steps may have up to 50 meV left. The size correction (after Kumagai and Oba) uses a static permittivity of 7.2 to 8.6 by axis.", "VASP then ran HSE06 on six of the defect's structures and on the perfect cell, with the atoms held. Those are the states that were stable in r²SCAN or might become so, and the hybrid hasn't tested any other charge. The valence-band top is the perfect cell's highest level, moved by r²SCAN's step from its k-point to the true top, and the gap of 3.6 eV is HSE06's by our DFT code.", "This Al has no valence electron left to give once the defect's charge is −1, so at +1 the further holes are on the host's atoms, some of which may have formed a new bond. Only the nearest neighbours are listed, so longer bonds may be left out.", "The remaining notes are on the crystal's structure and ground state.", "The gap in r²SCAN is typically 20 to 30% too narrow, by our tests."], "caution": "Some of these results are doubtful; see the notes after them.", "structure": {"cell": {"a": 5.616, "c": 8.853}, "sites": [["Ge", "2a", 0, 0, 0], ["Si", "2c", 0, 0.5, 0.25], ["S", "8g", 0.223, 0.2591, 0.1288]], "relaxed_in": "r²SCAN", "starting_structure": "a calculated one from the Alexandria database"}, "values": {"host_band_gap_eV": 3.58, "stable_charges": null, "transition_levels": [{"charges": "+1/-1", "above_valence_band_eV": null, "below_conduction_band_eV": null}]}, "ground_state": {"method": "r²SCAN", "program": "our DFT code", "energy_above_hull_meV_per_atom": 9, "magnetic_order": "none"}, "notes_on_the_results": {"notes": ["As the Fermi level rises through the gap, the defect's charge seems to go from +1 to −1. (+1/−1) isn't settled: at a charge of 0, the study in r²SCAN, with self-interaction taken out, traps its hole, and the hybrid binds it less than that study does, and by under 0.6 eV if at all, on a structure from that study. Whatever that state's energy, the charges +1 and −1 cross 0.64 eV above the valence-band top and 2.94 eV below the conduction-band bottom, so the acceptor level is at least that deep. The charge of +1 may not be stable at all, since the state at a charge of 0 may lie lower.", "Counting from the valence-band top, the study from r²SCAN's energies, in the same gap, has (+2/+1) at 0.15 eV; (+1/0) unsettled at 0.23 eV; (0/−1) at 0.90 eV. That study's energy at a charge of 0 isn't plain r²SCAN's, whose self-interaction tends to spread a carrier. The trapped hole's energy is taken from its orbital, as calculated in the same structure without that carrier. Not all of that study's levels are settled.", "At a charge of −1, it has 4 S at 2.24 Å, where Si had 4 S at 2.13 Å. At a charge of +1, it has 4 S at 2.17 to 2.42 Å, where Si had 4 S at 2.13 Å, and lies 0.3 Å off the site, and one Ge atom has moved 1.2 Å away from the defect's site.", "With self-interaction taken out, the study in r²SCAN traps a hole 0.90 eV from the valence-band top, at a charge of 0. Methods can differ by half an eV or more on such a carrier, even on one structure.", "These further numbers aren't settled. A state at a charge of 0 isn't counted, since a carrier is bound less than in r²SCAN with its self-interaction taken out. If it is counted, then by HSE06's own states, at +3, +2, +1, 0 and −1, the metastable (0/−1) lies 0.58 eV above the valence-band top.", "HSE06 often makes so wide a gap too narrow, by a few tenths of an eV or, in the widest, by over 2 eV, so levels may lie further from one edge or both than is given, and one just inside the true gap may be missed."]}, "run_times": {"this_property": ["Our DFT code, r²SCAN single point (6 atoms, 4×4×4 k-mesh): 13 s on 4 vCPUs (AMD EPYC 7571).", "Our DFT code, HSE06 single point with band energies (6 atoms, 4×4×4 k-mesh, bands at 2 k-points): 17 s on 16 vCPUs (AMD EPYC).", "Our DFT code, r²SCAN single point with band energies (6 atoms, 5×5×5 k-mesh, bands at 4 k-points): 7 s on 4 vCPUs (AMD EPYC).", "Our DFT code, r²SCAN DFPT Γ-point phonons, permittivity and Born charges with their ground state (6 atoms, 4×4×4 k-mesh, further k-points of its own for the field's response): 29 s on 4 vCPUs (Intel Xeon Platinum 8488C).", "pydefect, finite-size charge corrections, 27 runs: 2 to 3 s each on 4 vCPUs, summing to 60 s.", "Its runs, timed or not, include those on the perfect crystal, and the semilocal search for the defect's structures."]}}